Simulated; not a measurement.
{"formula": "ZrTaCr4", "space_group": "F-43m", "property": "orbital make-up of the electronic states", "method": {"name": "r²SCAN, with Löwdin's projections of the states", "program": "our DFT code", "known_error": "In our tests on 61 crystals, our DFT code and VASP agreed within 0.05 eV on a centre and 1 point on a share nine times in ten, but another choice of orbitals often changes a share by 10 to 60% of itself, and typically moves a centre by 0.1 eV, or by 0.3 for an early metal's d and 0.7 for a metal's p."}, "notes": ["Our DFT code projects the states on free atoms' orbitals, made orthogonal by Löwdin's method, and our own script averages over energy, so counts and shares are approximate.", "A shell's centre is the mean energy of the middle 80% of its filled states, over all its element's atoms, and its marks are the means around their 10% and 90% points. Its count includes its share of the bonds, so a formally empty shell has one too.", "Energies are from the Fermi level, and states are counted down to −17 eV. A shell may have gaps between its marks, so its centre is a mean and needn't be a level. Weight in a distant band can pull a mark far out, and the centre too.", "Densities of states are of both spins, and are converged to about 5%, except beside narrow peaks and in dips. Those at the Fermi level are averaged over about 0.1 eV, so beside a steep edge they take in its tail.", "The rest of the states lies in shells that aren't named, such as most elements' outer s, or in no orbital, as between the atoms. Most metals' empty p shells aren't projected on, so their neighbours' counts and shares take in part of that weight.", "These states are calculated without spin–orbit coupling, which would split Ta 5d.", "The remaining notes are on the crystal's structure and ground state.", "r²SCAN puts the magnetic metals Cr, Fe and Co too low in energy beside many of their compounds, so one that has been made can seem unstable, most of all where that element is among its competing phases."], "values": {"filled_shells": {"Zr 4d": {"electrons_per_atom": 3.1, "centre_eV": -2.14, "lower_mark_eV": -4.1, "upper_mark_eV": -0.8}, "Ta 5d": {"electrons_per_atom": 3.9, "centre_eV": -2.09, "lower_mark_eV": -3.8, "upper_mark_eV": -0.8}, "Cr 3d": {"electrons_per_atom": 5.2, "centre_eV": -1.9, "lower_mark_eV": -3.6, "upper_mark_eV": -0.8}}, "states_at_the_fermi_level_per_eV_per_atom": 0.53, "mean_states_per_eV_per_atom_in_ranges_from_the_fermi_level": {"−1.5 to 0 eV": 1.22, "−0.3 to 0 eV": 0.49, "0 to 0.3 eV": 0.65, "0 to 1.5 eV": 1.27}, "shares_at_the_fermi_level_percent": {"Cr 3d": 73, "Ta 5d": 9, "Zr 4d": 8, "the rest": 10}, "states_at_the_fermi_level_per_eV_per_atom_of_its_element": {"Zr 4d": 0.25, "Ta 5d": 0.28, "Cr 3d": 0.58}}, "structure": {"cell": {"a": 6.998}, "sites": [["Zr", "4a", 0, 0, 0], ["Ta", "4c", 0.25, 0.25, 0.25], ["Cr", "16e", 0.6247, 0.6247, 0.6247]], "relaxed_in": "r²SCAN", "starting_structure": "a calculated one from the Alexandria database"}, "ground_state": {"method": "r²SCAN", "program": "our DFT code", "energy_above_hull_meV_per_atom": 122, "magnetic_order": "none"}, "notes_on_the_results": {"notes": ["Within 1.5 eV of the Fermi level the density of states, per eV and atom and averaged over about 0.1 eV, is highest (2.58) at the lower end of that range. Within 1.5 eV of the Fermi level it is lowest (0.45) at −0.35 eV."]}, "run_times": {"this_property": ["Our DFT code, r²SCAN single point with density of states (6 atoms, 9×9×9 k-mesh, 16×16×16 k-mesh for the density of states): 29 s on 4 vCPUs (AMD EPYC)."]}}